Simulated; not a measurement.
{"formula": "ScMg3Ag", "space_group": "C2/m", "property": "orbital make-up of the electronic states", "method": {"name": "r²SCAN, with Löwdin's projections of the states", "program": "our DFT code", "known_error": "In our tests on 61 crystals, our DFT code and VASP agreed within 0.05 eV on a centre and 1 point on a share nine times in ten, but another choice of orbitals often changes a share by 10 to 60% of itself, and typically moves a centre by 0.1 eV, or by 0.3 for an early metal's d and 0.7 for a metal's p."}, "notes": ["Our DFT code projects the states on free atoms' orbitals, made orthogonal by Löwdin's method, and our own script averages over energy, so counts and shares are approximate.", "A shell's centre is the mean energy of the middle 80% of its filled states, over all its element's atoms, and its marks are the means around their 10% and 90% points. Its count includes its share of the bonds, so a formally empty shell has one too.", "Energies are from the Fermi level, and states are counted down to −12 eV, or −17 for Sc 3d. A shell may have gaps between its marks, so its centre is a mean and needn't be a level. Weight in a distant band can pull a mark far out, and the centre too.", "Densities of states are of both spins, and are converged to about 5%, except beside narrow peaks and in dips. Those at the Fermi level are averaged over about 0.1 eV, so beside a steep edge they take in its tail.", "The d shell of Sc is wide enough to take in part of the neighbours' states, so its weight in the filled states and at the Fermi level can be too high."], "caution": "Some of these results are doubtful; see the notes after them.", "values": {"filled_shells": {"Sc 3d": {"electrons_per_atom": 2.2, "centre_eV": -1.06, "lower_mark_eV": -3.6, "upper_mark_eV": -0.1}, "Ag 4d": {"electrons_per_atom": 9.8, "centre_eV": -5.08, "lower_mark_eV": -5.4, "upper_mark_eV": -4.4}}, "states_at_the_fermi_level_per_eV_per_atom": 0.63, "mean_states_per_eV_per_atom_in_ranges_from_the_fermi_level": {"−1.5 to 0 eV": 0.52, "−0.3 to 0 eV": 0.65, "0 to 0.3 eV": 0.65, "0 to 1.5 eV": 0.66}, "shares_at_the_fermi_level_percent": {"Sc 3d": 51, "Ag 4d": 2, "the rest": 47}, "states_at_the_fermi_level_per_eV_per_atom_of_its_element": {"Sc 3d": 1.6, "Ag 4d": 0.047}}, "structure": {"cell": {"a": 14.128, "b": 4.892, "c": 6.298, "beta": 101.91}, "sites": [["Sc", "4i", 0.1013, 0, 0.4412], ["Mg", "4i", 0.099, 0, 0.9325], ["Mg", "4i", 0.3007, 0, 0.2938], ["Mg", "4i", 0.3169, 0, 0.7999], ["Ag", "4i", 0.4917, 0, 0.2581]], "relaxed_in": "r²SCAN", "starting_structure": "a calculated one from the Alexandria database"}, "ground_state": {"method": "r²SCAN", "program": "our DFT code", "energy_above_hull_meV_per_atom": 91, "magnetic_order": "none"}, "notes_on_the_results": {"notes": ["Within 1.5 eV of the Fermi level the density of states, per eV and atom and averaged over about 0.1 eV, is highest (1.01) at +1.45 eV. Within 1.5 eV of the Fermi level it is lowest (0.39) at the lower end of that range.", "The rest of the states lies in shells that aren't named, such as most elements' outer s, or in no orbital, as between the atoms. At the Fermi level it is so large that the named shells are a poor description. Most metals' empty p shells aren't projected on, so their neighbours' counts and shares take in part of that weight."]}, "run_times": {"this_property": ["Our DFT code, r²SCAN single point with density of states (10 atoms, 384 k-points, 2,156-point k-mesh for the density of states): 60 s on 16 vCPUs (Intel Xeon)."]}}